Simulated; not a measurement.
{"formula": "LiZn2F5", "space_group": "Cmcm", "property": "spin–orbit splittings at the band edges", "method": {"name": "r²SCAN with spin–orbit coupling", "program": "dft", "known_error": "In our tests on 11 semiconductors with no atom heavier than tellurium, r²SCAN's split-off energies were typically 5% under the measured ones (in Carrier and Wei, arXiv:cond-mat/0403409), while its gaps are usually too narrow, and its spin splittings have had only one test against measurement (Sakano et al., arXiv:1205.3005)."}, "notes": ["The bands, and so the gap, were made self-consistent with spin–orbit coupling, with no atom moved.", "The crystal has an inversion, which with time reversal keeps every level twofold, so no band's spins are split.", "Coordinates of k are in the reciprocal axes of the conventional cell.", "The remaining notes are on the crystal's structure and ground state.", "The gap of a halide in r²SCAN is typically 25 to 35% too narrow, by our tests."], "values": {"r²SCAN_gap_without_the_coupling_eV": 4.79, "r²SCAN_gap_with_the_coupling_eV": 4.79, "valence_top_at": "zone-boundary point k = (0.5, 0.5, 0)", "conduction_bottom_at": "Γ", "valence_spin_splitting_meV": 0, "valence_spin_splitting_coefficient_α_eV_Å": 0, "conduction_spin_splitting_meV": 0, "conduction_spin_splitting_coefficient_α_eV_Å": 0}, "structure": {"cell": {"a": 3.896, "b": 9.962, "c": 9.979}, "sites": [["Li", "4c", 0, 0.1848, 0.25], ["Zn", "8f", 0, 0.1373, 0.5681], ["F", "4c", 0, 0.7708, 0.25], ["F", "8f", 0, 0.0534, 0.1163], ["F", "8f", 0, 0.3137, 0.064]], "relaxed_in": "r²SCAN", "starting_structure": "a calculated one from the Alexandria database"}, "ground_state": {"method": "r²SCAN", "program": "dft", "energy_above_hull_meV_per_atom": 39, "magnetic_order": "none"}, "notes_on_the_results": {"notes": ["Without the coupling, neither edge is a threefold level that lies clear of the other bands, so no split-off energy is given."]}, "run_times": {"this_property": ["r²SCAN+SOC single point with band energies (16 atoms, 48 k-points, with a search for the band edges over many further k-points): 12 s on 16 vCPUs (Intel Xeon)."]}}